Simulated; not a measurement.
{"formula": "PaC", "space_group": "Fm-3m", "property": "relaxed structure and formation energy", "method": {"name": "r²SCAN", "program": "dft", "known_error": "On compounds of Pa to Cm in our tests, with or without rVV10, it missed over 50 measured formation enthalpies by 0.07 to 0.08 eV per atom and 147 volumes by 2.2% on average."}, "notes": ["A learned potential took the relaxation's first steps, and DFT finished it. No distortion of lower symmetry was looked for, except any that an order of spins or orbitals brings, so the crystal may be unstable against one.", "The values with spin–orbit coupling rest on a further run, with no atom moved. All the others leave it out. With Pa to Cm we haven't tested the coupling's effect on the formation energy, which can differ much between functionals.", "The hull is built from a list of measured and predicted phases of these elements, in the same method. Most of those were relaxed by a learned potential and then loosely by DFT, which in a few left the potential's cell as it was.", "In our tests the cohesive energies of Th to Cm missed by up to 1 eV per atom.", "The states at the Fermi level are averaged over about 0.1 eV.", "Our list of phases has no other structure of this formula, so none was compared.", "Few compounds of Pa have been made, so a missing competing phase is likelier than usual.", "Protactinium has no stable isotope, so this crystal is radioactive.", "DFT can miss strong correlation in the 5f bands of protactinium, so the real states at the Fermi level may be quite different."], "structure": {"cell": {"a": 5.086}, "sites": [["Pa", "4a", 0, 0, 0], ["C", "4b", 0.5, 0.5, 0.5]], "relaxed_in": "r²SCAN", "before_relaxation": {"source": "a calculated one from the Materials Project", "space_group": "Fm-3m", "cell": {"a": 5.088}, "sites": [["Pa", "4a", 0, 0, 0], ["C", "4b", 0.5, 0.5, 0.5]]}}, "values": {"formation_energy_eV_per_atom": -0.572, "energy_above_hull_meV_per_atom": 0, "cohesive_energy_eV_per_atom": 7.57, "band_gap_eV": 0.0, "states_at_fermi_level_per_eV_per_atom": 0.77, "unenhanced_sommerfeld_coefficient_mJ_per_K2_per_mol_of_atoms": 1.82, "density_g_per_cm3": 12.27, "volume_Å3_per_atom": 16.45, "magnetic_order": "none", "formation_energy_with_spin_orbit_eV_per_atom": -0.623, "band_gap_with_spin_orbit_eV": 0.0, "states_at_fermi_level_with_spin_orbit_per_eV_per_atom": 0.81, "dimensions_of_bonding": 3, "is_polar": false, "nearest_neighbours_Å": {"Pa–C": 2.54}, "neighbours": {"Pa": "6 C at 2.54 Å and 12 Pa at 3.60 Å [PaC₆ octahedron]", "C": "6 Pa at 2.54 Å"}, "lowest_mixture_of_other_formulas": [{"formula": "Pa10C9", "space_group": "C2/c", "share_of_atoms": 0.792, "formation_energy_eV_per_atom": -0.537, "structure_is_by_analogy": true}, {"formula": "Pa2C3", "space_group": "I-43d", "share_of_atoms": 0.208, "formation_energy_eV_per_atom": -0.453, "structure_is_by_analogy": true}], "energy_above_that_mixture_meV_per_atom": -52}, "notes_on_the_results": {"notes": ["The formation energy is relative to tetragonal Pa and graphite.", "The relaxed crystal is itself among the listed phases, one from the Materials Project, and the Materials Project or the COD lists a sample in its space group.", "No lower state came from starting with parallel or opposed spins."]}, "run_times": {"relaxation_and_ground_state": ["r²SCAN single point, 7 runs: from 2 s (2 atoms, 7×7×7 k-mesh, spin-polarised) to 26 s (4 atoms, 864 k-points, spin-polarised, light settings) on 4 vCPUs (AMD EPYC), summing to 57 s.", "r²SCAN relaxation, 2 runs (2 atoms): 10 s (19×19×19 k-mesh, 4 steps) and 11 s (14×14×14 k-mesh, 5 steps) on 4 vCPUs (AMD EPYC).", "r²SCAN single point with band energies (2 atoms, 11×11×11 k-mesh, bands at 199 k-points): 4 s on 4 vCPUs (AMD EPYC).", "r²SCAN single point with density of states (2 atoms, 16×16×16 k-mesh): 6 s on 4 vCPUs (AMD EPYC).", "r²SCAN+SOC single point with density of states (2 atoms, 16×16×16 k-mesh): 25 s on 4 vCPUs (AMD EPYC).", "Together these used 7.5 vCPU-minutes."]}}